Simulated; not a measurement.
{"material": "Pm-3n V₃Ge(111) on I4/mmm Pa(110)", "family": "joints between two conductors", "design": {"substrate": "Pa", "film": "V3Ge", "fit": 1}, "method": "One abrupt interface between two stoichiometric slabs in vacuum, at 0 K, with the film strained to the substrate. Indices are on the axes of each space group's standard setting. Each crystal was relaxed beforehand in r²SCAN+rVV10 in VASP. The learned potential PET-MAD ranked its faces and endings, and with D3 chose the arrangement, and but for magnetic metals and some other magnets set the film's thinning and inner displacements and each slab's far face, which DFT holds as they are. r²SCAN+rVV10 in our DFT code (PAW, 480 eV, dipole correction) relaxed up to 6 Å on each side of the interface, and the same atoms of each slab alone, for up to three pairs of endings. The values are those of the pair with the highest work of separation less the cost of its two cuts, which is the potential's less what the bare slabs gain in DFT.", "check_against_measurements": {"summary": "The works were compared with published values for 30 pairs. The 6 pairs of solid elements, whose values rest on estimated surface energies, were 0.27 J/m² off (root mean square), but the 24 of a metal on a carbide, nitride or boride, mostly measured as liquid drops and then raised by 28% (the median by which the solid metals' calculated surface energies exceed their liquids' measured surface tensions), were 1.3 J/m² too high on average, and their differences hardly beat predicting none (1.15 against 1.26 J/m²). The work functions of 41 faces, nearly all of elements, were 0.31 eV off, and 0.11 eV too low on average. Works between other compounds, and the distance, are unchecked. About a fifth of the library was added after this comparison: most of its magnets, ordered alloys and semimetals, every crystal of over 24 atoms, and those with Pr, Nd or a noble gas.", "properties": {"work of separation": {"bar": "missed, with an error in a change of 1.18 J/m², against a bar of 0.45 and 1.44 for predicting no change", "least_change_taken_as_resolved": "1.45 J/m²"}, "contact potential": {"bar": "missed, with an error in a change of 0.41 eV, against a bar of 0.30 and 0.82 for predicting no change", "least_change_taken_as_resolved": "0.45 eV"}}}, "warnings": ["V₃Ge is taken to have no magnetic order, and so has no spin here, whether or not r²SCAN would give it a moment.", "Nothing tests how far the two crystals would react in time, or whether this interface could be grown. Other faces, endings or oxygen contents can give very different values."], "substrate": {"formula": "Pa", "space_group": "I4/mmm", "lattice_lengths_A": [3.911, 3.911, 3.18], "face": "(110)", "cells_in_the_ending": 1, "outer_planes_before_relaxing": "Pa, Pa at 2.8 Å", "bare_work_function_eV": 3.67}, "film": {"formula": "V3Ge", "space_group": "Pm-3n", "lattice_lengths_A": [4.73, 4.73, 4.73], "face": "(111)", "cells_in_the_ending": 1, "outer_planes_before_relaxing": "V₃, Ge at 0.7 Å, V₃ at 1.4 Å, Ge at 2.0 Å", "on_the_relaxed_bare_face": "each element's outermost atom lies at a depth of 0.0 Å for V and 0.6 Å for Ge", "note": "The lattice lengths are the unstrained crystal's, and the bare levels the strained film's.", "bare_work_function_eV": 3.88}, "fit": "1 cell of V₃Ge(111) on 4 of Pa(110), with [1-10] along [001], in 35.2 Å² and 56 atoms; the film is strained by −4.5% and −4.9% in the plane and +4.9% along its normal", "values": {"work_of_separation_J_per_m2": 3.67, "shortest_distance_across_A": 2.69, "contact_potential_eV": 0.21}, "standard_errors": {}, "definitions": {"work_of_separation_J_per_m2": "The energy to part the interface into two relaxed slabs, with the film still strained.", "shortest_distance_across_A": "The shortest distance between an atom of the substrate and one of the film.", "contact_potential_eV": "The film's work function less the substrate's, on the bare faces that join."}, "search": ["the learned potential PET-MAD, with D3's dispersion, relaxed 32 placings of 2 pairs of endings, and has a work of separation of 4.27 J/m² for this one", "V₃Ge ends, before relaxing and in one cell of its face, in V₃, Ge at 0.7 Å, V₃ at 1.4 Å, Ge at 2.0 Å"], "other_endings": ["in the same DFT with V₃Ge ending in Ge, V₃ at 0.7 Å, Ge at 1.4 Å, V₃ at 2.0 Å, which ranks 0.19 J/m² behind: contact potential +0.52 eV and work of separation 3.50 J/m², with a bare work function of 4.19 eV for V₃Ge and Ge–Pa nearest across (its joined cell's furthest atom, of Pa, moved 0.67 Å; less sure, for an unsettled relaxation)"], "bonding": "shortest distance across 2.69 Å (V–Pa, the film's atom first); contacts within 1.17 times their covalent radii and 0.7 Å of both atoms' shortest: V–Pa 39.8 per nm² at 2.69–3.44 Å, Ge–Pa 8.5 per nm² at 3.19–3.22 Å", "structure": {"cell_A": [[6.361, 0.0, 0.0], [3.18, 5.531, 0.0], [0.0, 0.0, 38.4]], "symbols": "Pa Pa Pa Pa Pa Pa Pa Pa Pa Pa Pa Pa Pa Pa Pa Pa Pa Pa Pa Pa Ge V V V Ge V V V Ge V V V Ge V V V Ge V V V Ge V V V Ge V V V Ge V V V Ge V V V", "substrate_atoms": 20, "positions_from_the_learned_potential_A": [[1.59, 2.76, 6.58], [3.18, 2.76, 9.34], [1.59, 2.77, 12.1], [3.54, 2.81, 15.1], [3.23, 5.04, 17.81], [3.18, 5.53, 6.58], [4.77, 5.53, 9.34], [0.0, 0.0, 12.1], [5.12, 5.3, 14.74], [1.73, 1.96, 18.38], [4.77, 2.76, 6.58], [6.36, 2.76, 9.34], [4.77, 2.77, 12.1], [7.08, 2.72, 14.94], [6.61, 5.16, 17.21], [6.36, 5.53, 6.58], [7.95, 5.53, 9.34], [3.18, 0.0, 12.1], [5.19, 0.36, 14.76], [5.29, 2.59, 17.99], [6.83, 1.53, 31.82], [4.34, 1.99, 31.14], [4.51, 4.68, 31.15], [2.1, 3.47, 31.14], [6.83, 5.22, 30.36], [5.99, 2.86, 29.78], [6.12, 0.14, 29.77], [2.04, 1.62, 29.77], [3.65, 3.38, 29.01], [7.61, 3.86, 28.32], [4.44, 1.06, 28.33], [5.26, 5.23, 28.32], [6.83, 1.54, 27.64], [2.88, 4.74, 26.91], [2.87, 2.03, 26.91], [5.21, 3.38, 26.92], [6.83, 5.23, 26.22], [1.24, 0.2, 25.5], [7.6, 2.89, 25.5], [5.29, 1.54, 25.5], [3.66, 3.38, 24.79], [2.88, 1.05, 24.09], [6.06, 3.88, 24.09], [8.39, 5.23, 24.1], [6.82, 1.54, 23.39], [4.44, 2.05, 22.65], [4.4, 4.73, 22.65], [2.11, 3.38, 22.66], [6.86, 5.22, 22.04], [6.11, 2.89, 21.2], [6.09, 0.27, 21.16], [2.02, 1.48, 21.32], [3.62, 3.35, 20.54], [7.66, 4.06, 19.85], [4.26, 1.0, 19.83], [5.34, 5.07, 19.91]], "relaxed_positions_A": [[1.59, 2.76, 6.58], [3.18, 2.76, 9.34], [1.59, 2.77, 12.1], [3.22, 2.77, 14.93], [3.02, 5.5, 17.72], [3.18, 5.53, 6.58], [4.77, 5.53, 9.34], [0.0, 0.0, 12.1], [4.75, 5.52, 14.84], [1.69, 2.55, 17.81], [4.77, 2.76, 6.58], [6.36, 2.76, 9.34], [4.77, 2.77, 12.1], [6.4, 2.73, 14.91], [6.31, 5.51, 17.33], [6.36, 5.53, 6.58], [7.95, 5.53, 9.34], [3.18, 0.0, 12.1], [4.79, -0.01, 14.85], [4.93, 2.87, 17.79], [6.44, 1.84, 31.72], [3.95, 2.29, 31.03], [4.12, 4.99, 31.04], [1.71, 3.78, 31.03], [6.44, 5.53, 30.25], [5.59, 3.17, 29.67], [5.73, 0.45, 29.66], [1.65, 1.93, 29.66], [3.26, 3.69, 28.91], [7.22, 4.17, 28.21], [4.05, 1.37, 28.22], [4.87, 5.54, 28.22], [6.44, 1.85, 27.53], [2.49, 5.05, 26.8], [2.48, 2.34, 26.8], [4.82, 3.69, 26.81], [6.44, 5.54, 26.11], [0.85, 0.51, 25.39], [7.21, 3.19, 25.39], [4.9, 1.85, 25.39], [3.26, 3.7, 24.67], [2.49, 1.36, 23.97], [5.67, 4.19, 23.97], [7.99, 5.54, 23.97], [6.44, 1.85, 23.26], [4.04, 2.36, 22.52], [4.01, 5.04, 22.52], [1.72, 3.68, 22.51], [6.45, 5.54, 21.89], [5.68, 3.19, 21.1], [5.68, 0.55, 21.07], [1.6, 1.84, 21.11], [3.26, 3.69, 20.38], [7.27, 4.3, 19.76], [3.89, 1.34, 19.74], [4.94, 5.46, 19.8]], "largest_force_eV_per_A": 0.073}, "run_times": ["structure search with the learned potential PET-MAD and D3 (56 atoms): 140 s on 16 vCPUs (Intel Xeon).", "r²SCAN+rVV10 relaxation of a slab in our DFT code, 8 runs (20 to 56 atoms): 981 to 4,150 s each on 16 vCPUs (Intel Xeon).", "r²SCAN+rVV10 single point of a slab in our DFT code, 3 runs (20 to 56 atoms): 218 to 1,294 s each on 16 vCPUs (Intel Xeon).", "r²SCAN+rVV10 relaxation of a slab in our DFT code, 2 runs (36 atoms): 121 to 199 s each on 16 vCPUs (Intel Xeon).", "r²SCAN+rVV10 single point of a slab in our DFT code, 2 runs (36 atoms): 77 to 81 s each on 16 vCPUs (Intel Xeon)."]}